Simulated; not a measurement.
{"formula": "Y8Ru3Au2", "space_group": "Cmmm", "property": "orbital make-up of the electronic states", "method": {"name": "r²SCAN, with Löwdin's projections of the states", "program": "our DFT code", "known_error": "In our tests on 61 crystals, our DFT code and VASP agreed within 0.05 eV on a centre and 1 point on a share nine times in ten, but another choice of orbitals often changes a share by 10 to 60% of itself, and typically moves a centre by 0.1 eV, or by 0.3 for an early metal's d and 0.7 for a metal's p."}, "notes": ["Our DFT code projects the states on free atoms' orbitals, made orthogonal by Löwdin's method, and our own script averages over energy, so counts and shares are approximate.", "A shell's centre is the mean energy of the middle 80% of its filled states, over all its element's atoms, and its marks are the means around their 10% and 90% points. Its count includes its share of the bonds, so a formally empty shell has one too.", "Energies are from the Fermi level, and states are counted down to −12 eV, or −17 for Y 4d. A shell may have gaps between its marks, so its centre is a mean and needn't be a level. Weight in a distant band can pull a mark far out, and the centre too.", "Densities of states are of both spins, and are converged to about 5%, except beside narrow peaks and in dips. Those at the Fermi level are averaged over about 0.1 eV, so beside a steep edge they take in its tail.", "The rest of the states lies in shells that aren't named, such as most elements' outer s, or in no orbital, as between the atoms. Most metals' empty p shells aren't projected on, so their neighbours' counts and shares take in part of that weight.", "The d shell of Y is wide enough to take in part of the neighbours' states, so its weight in the filled states and at the Fermi level can be too high.", "These states are calculated without spin–orbit coupling, which would split Au 5d."], "values": {"filled_shells": {"Y 4d": {"electrons_per_atom": 2.0, "centre_eV": -1.82, "lower_mark_eV": -4.4, "upper_mark_eV": -0.4}, "Ru 4d": {"electrons_per_atom": 7.5, "centre_eV": -1.91, "lower_mark_eV": -2.7, "upper_mark_eV": -1.1}, "Au 5d": {"electrons_per_atom": 9.5, "centre_eV": -5.39, "lower_mark_eV": -5.5, "upper_mark_eV": -5.2}}, "states_at_the_fermi_level_per_eV_per_atom": 0.68, "mean_states_per_eV_per_atom_in_ranges_from_the_fermi_level": {"−1.5 to 0 eV": 0.76, "−0.3 to 0 eV": 0.54, "0 to 0.3 eV": 0.87, "0 to 1.5 eV": 0.79}, "shares_at_the_fermi_level_percent": {"Y 4d": 63, "Ru 4d": 10, "Au 5d": 1, "the rest": 27}, "states_at_the_fermi_level_per_eV_per_atom_of_its_element": {"Y 4d": 0.7, "Ru 4d": 0.29, "Au 5d": 0.051}}, "structure": {"cell": {"a": 9.764, "b": 13.879, "c": 4.871}, "sites": [["Y", "4i", 0, 0.1161, 0], ["Y", "4i", 0, 0.3814, 0], ["Y", "8q", 0.2483, 0.383, 0.5], ["Ru", "2c", 0.5, 0, 0.5], ["Ru", "4g", 0.2508, 0, 0], ["Au", "4j", 0, 0.2498, 0.5]], "relaxed_in": "r²SCAN", "starting_structure": "a calculated one from the Alexandria database"}, "ground_state": {"method": "r²SCAN", "program": "our DFT code", "energy_above_hull_meV_per_atom": 66, "magnetic_order": "none"}, "notes_on_the_results": {"notes": ["Within 1.5 eV of the Fermi level the density of states, per eV and atom and averaged over about 0.1 eV, is highest (1.56) at the lower end of that range. Within 1.5 eV of the Fermi level it is lowest (0.51) at −0.15 eV."]}, "run_times": {"this_property": ["Our DFT code, r²SCAN single point with density of states (13 atoms, 175 k-points, 1,134-point k-mesh for the density of states): 29 s on 16 vCPUs (AMD EPYC)."]}}